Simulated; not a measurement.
{"material": "amorphous Si₃₈Ge₃₁Se₃₁", "nominal_atomic_percent": {"Ge": 31.0, "Se": 31.0, "Si": 38.0}, "how_its_cells_were_made": "A learned potential (a NEP) cooled 6 melts of about 100 atoms (starting temperature 1200 K) at 0.7 K/ps, under 0.3 GPa, and another, PET-MAD, annealed them. VASP, in r²SCAN+rVV10 without spin, then relaxed each glass's atoms and volume at 0 K. The melts were cooled under a load, which was chosen to bring six trial glasses near their measured densities. So fast a quench leaves more disorder than a real glass has, and the composition may really crystallise or unmix.", "cell": "Number 4 of 6. One cell's values scatter about the glass's.", "atoms_in_the_cell": {"Ge": 31, "Se": 31, "Si": 38}, "structure": {"method": "A learned potential's quench, last relaxed in r²SCAN+rVV10 by our DFT code.", "cubic_cell_side_angstrom": 13.477, "positions_angstrom": {"Ge": [[12.57, 2.24, 12.24], [13.28, 7.23, 1.42], [10.78, 12.48, 8.63], [8.73, 1.46, 5.03], [10.19, 11.31, 5.16], [11.92, 13.26, 12.81], [9.86, 2.53, 8.91], [1.73, 6.74, 8.62], [0.34, 6.72, 3.97], [8.58, 3.04, 6.89], [3.67, 2.15, 5.48], [6.3, 3.59, 7.73], [5.58, 1.55, 8.87], [12.3, 0.43, 3.21], [0.87, 2.47, 0.52], [12.71, 11.55, 9.72], [3.41, 10.32, 8.12], [12.43, 10.2, 2.26], [1.67, 9.2, 11.87], [8.66, 11.29, 12.25], [5.23, 9.2, 9.71], [2.61, 9.65, 5.84], [1.07, 13.16, 9.95], [0.65, 12.82, 6.47], [0.7, 4.57, 5.32], [12.34, 4.41, 6.95], [0.09, 1.91, 9.96], [5.46, 12.52, 5.79], [4.42, 4.3, 6.31], [4.15, 0.52, 7.21], [11.15, 4.31, 11.94]], "Se": [[6.44, 12.0, 11.3], [4.03, 6.79, 3.4], [6.29, 9.16, 5.9], [11.86, 7.94, 11.21], [3.32, 11.13, 12.24], [7.69, 3.25, 11.61], [3.0, 3.08, 2.45], [6.3, 4.83, 1.06], [9.05, 2.24, 1.39], [10.14, 4.94, 3.87], [4.68, 4.64, 11.02], [8.09, 7.7, 3.34], [9.92, 5.58, 0.12], [2.07, 3.05, 9.05], [1.23, 5.5, 12.22], [1.12, 9.36, 1.81], [9.16, 12.05, 1.56], [5.0, 10.22, 2.57], [0.96, 13.4, 0.48], [3.6, 1.47, 12.33], [11.91, 7.71, 5.27], [11.11, 8.44, 1.46], [5.89, 0.44, 2.4], [9.44, 0.18, 12.12], [12.23, 10.98, 11.97], [7.15, 11.7, 7.74], [3.92, 7.86, 11.69], [12.68, 2.66, 2.42], [5.05, 7.16, 8.18], [2.66, 12.6, 3.16], [8.39, 8.35, 10.13]], "Si": [[8.26, 4.02, 0.23], [7.09, 13.35, 4.27], [9.42, 10.9, 7.41], [7.17, 7.09, 5.4], [1.61, 2.53, 4.27], [13.27, 9.74, 8.29], [12.92, 5.99, 8.67], [6.09, 5.44, 9.23], [12.12, 9.93, 4.64], [8.68, 3.22, 3.42], [12.0, 0.33, 7.04], [3.91, 11.1, 4.44], [5.54, 5.59, 4.66], [11.51, 12.38, 1.56], [6.47, 4.01, 3.21], [1.73, 9.08, 9.32], [9.61, 8.6, 8.14], [8.28, 6.16, 9.39], [11.79, 8.05, 8.84], [10.79, 0.2, 5.07], [9.34, 0.43, 9.84], [6.9, 9.61, 3.72], [4.93, 2.26, 3.45], [2.44, 12.58, 8.08], [1.0, 0.24, 4.3], [7.12, 13.28, 9.55], [10.06, 4.85, 6.18], [2.22, 13.05, 12.04], [8.35, 11.44, 3.66], [3.89, 2.46, 10.3], [2.8, 6.11, 10.67], [9.36, 4.3, 10.41], [12.75, 5.82, 11.01], [12.1, 2.36, 8.14], [0.34, 10.5, 6.12], [8.82, 6.64, 7.09], [2.48, 7.4, 5.01], [2.47, 5.68, 6.61]]}}, "density": {"method": "The volume that VASP's r²SCAN+rVV10 gave after the learned potential's quench.", "known_error": "It was about 4% under the measured density in 32 chalcogenide glasses and films.", "g_per_cm3": 3.91}, "thermal_conductivity": {"method": "Calculated by the harmonic theory of Allen and Feldman, in r²SCAN+rVV10 without spin, by our plane-wave PAW DFT code. That relaxed the cell's atoms again at its volume, to 0.003 eV/Å, and found its force constants by perturbation theory, at 300 eV and Γ. They were interpolated to 4×4×4 wavevectors, with the long-ranged forces of the Born charges. A mode's diffusivity sums its couplings to the others by the heat flux, and we gave that sum's delta function a Gaussian's standard deviation of 0.62 meV, which is four spacings of the lower half of the modes. The modes have Bose–Einstein statistics, and the structure is frozen at every temperature. Anharmonicity, the long free paths of sound waves, any electrons' heat and a film's interfaces are left out.", "known_error": "It usually reads low, and it failed its check on changes. For about 35 chalcogenide glasses and films at room temperature, it gave a median of about 0.75 of the measured value, and 0.6 to 1.15 for eight in ten. Most bulk selenides read about 0.7, as did Ge₂Sb₂Te₅, the best-measured film, while one laboratory's films and two Te-rich glasses mostly read high. It followed the changes among bulk Ge–Ga–Se glasses, but among like tellurides it did worse than assuming none. Other temperatures are unchecked, and many such glasses soften or crystallise below 600 K.", "at_300_k_w_per_m_k": 0.259, "along_x_y_and_z_at_300_k_w_per_m_k": [0.282, 0.295, 0.199], "by_temperature_w_per_m_k": {"100 K": 0.21, "150 K": 0.236, "200 K": 0.248, "250 K": 0.255, "300 K": 0.259, "400 K": 0.263, "500 K": 0.265, "600 K": 0.266}}, "dielectric_response": {"method": "Perturbation theory in r²SCAN+rVV10 by our DFT code, on one shifted k-point, with the ions' part from the harmonic modes at Γ. One soft mode can dominate that part in a cell.", "known_error": "These weren't checked against measurements, and defect levels in a quenched cell's gap can inflate them. In 99 chalcogenide cells the electronic constant was a median 6% above that of a method in VASP, and the static one 9%. In this cell, the program warned that the k-points may be too few for this response.", "electronic_dielectric_constant": 11.8, "static_dielectric_constant": 15.1, "mean_born_charges_e": {"Ge": 0.55, "Se": -1.73, "Si": 0.96}}, "run_times": ["r²SCAN+rVV10 relaxation, perturbation theory with a field and Allen–Feldman sums in our DFT code (100 atoms): 637 s on 16 vCPUs (AMD EPYC)."]}